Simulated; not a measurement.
{"formula": "La16Ni8O33", "space_group": "I-4", "property": "surface energy and work function", "of": {"face": "(1 0 1)", "terminations": ["O, with Ni4O4 at 0.52 Å, O at 1.00 Å and O at 1.17 Å beneath it as cut", "3 O, with O at 0.21 Å and La at 0.52 Å beneath it as cut"]}, "method": {"name": "r²SCAN on a slab", "program": "dft", "known_error": "In our r²SCAN tests on four faces of Fe and Ni, work functions were 0.25 to 1.0 eV too low, and Fe's mean surface energy matched measurement; other magnets' are untested."}, "notes": ["The slab was started in the crystal's magnetic order, and no other was tried at the face.", "The surface stress is rough: in our test on one face of a metal, it went from 0.8 to 1.9 N/m with the mesh and the thickness.", "The moments are sizes, for each element's outermost atoms, however deep those lie. Each is within a sphere whose radius is about 0.4 of its atom's shortest bond, so a change in that bond at the face changes the value by that alone.", "The cut parts a slightly buckled plane of atoms, and a face that ends in the whole plane can have very different values.", "The cut breaks 24.5 La–O (2.33 to 3.19 Å) and 6.9 Ni–O (1.96 to 2.26 Å) bonds per nm², for the two new faces together.", "The slab's two sides differ, so its energy and stress are their means, and any pair of numbers is in the order of the terminations.", "The slab's atoms weren't shaken in DFT, so any distortion that orders the orbitals at the face may have been missed. In our tests with a U on six faces whose ions have a choice of orbitals, shaking lowered two surface energies, by 12 and 23%.", "The slab is bare and stoichiometric. A learned potential (PET-OMat) chose its cut and starting positions, from which r²SCAN relaxed it, with its middle held. A reconstruction may have been missed, and no other thickness was tried.", "The remaining notes are on the crystal's structure and ground state.", "Without a U, r²SCAN can turn an insulating oxide or halide with moments into a metal.", "r²SCAN can give a metal moments that are too large, or that the real one lacks, and can choose the wrong order."], "caution": "Some of these results are doubtful; see the notes after them.", "values": {"mean_surface_energy_J_per_m2": 1.05, "work_function_eV": [4.75, 2.87], "mean_tensile_surface_stress_averaged_over_directions_N_per_m": 0.9, "outer_atoms_move_out_from_slab_middle_A": [{"O": -0.34}, {"O": -0.57}], "moment_within_spheres_of_topmost_atoms_μB": [{"Ni": {"least": 0.82, "greatest": 1.51}}, {"Ni": 1.47}], "their_moment_within_spheres_in_the_crystal_μB": [{"Ni": 1.47}, {"Ni": 1.32}]}, "structure": {"cell": {"a": 7.75, "c": 25.203}, "sites": [["La", "8g", 0.0018, 0.2559, 0.4443], ["La", "8g", 0.0073, 0.2447, 0.306], ["La", "8g", 0.0044, 0.2491, 0.8069], ["La", "8g", 0.01, 0.7551, 0.9466], ["Ni", "8g", 0.0005, 0.7471, 0.1258], ["Ni", "8g", 0.0011, 0.2509, 0.6237], ["O", "2a", 0, 0, 0], ["O", "4e", 0, 0, 0.1204], ["O", "4e", 0, 0, 0.3723], ["O", "4f", 0, 0.5, 0.1374], ["O", "4f", 0, 0.5, 0.6267], ["O", "8g", 0.0143, 0.3068, 0.0417], ["O", "8g", 0.025, 0.2476, 0.5384], ["O", "8g", 0.0237, 0.748, 0.7131], ["O", "8g", 0.0223, 0.7661, 0.2134], ["O", "8g", 0.2461, 0.2539, 0.8801], ["O", "8g", 0.2526, 0.2501, 0.1309]], "relaxed_in": "r²SCAN", "starting_structure": "a calculated one from the Materials Project", "slab": {"atoms": 114, "thickness_A": 14.8, "surface_cell": {"a": 7.75, "b": 13.74, "gamma": 73.6}}}, "ground_state": {"method": "r²SCAN", "program": "dft", "energy_above_hull_meV_per_atom": 10, "magnetic_order": "ferrimagnetic", "kind_of_order_is_decided_in_this_method": false}, "notes_on_the_results": {"notes": ["Relaxing forms new La–O bonds of 2.41 Å in place of severed ones.", "It moves O atoms by up to 2.1 Å, so the values are of a face that has rearranged, and may no longer end as it was cut.", "In r²SCAN+U (U = 2.4 eV on Ni) the crystal is a metal. Here it's relaxed and cut without the U, which our slabs keep only for closed shells, or for magnets with a clear gap. The slab's d or f electrons may still have settled in other orbitals than the crystal's, which isn't checked directly.", "Another cut of this face gives 1.08 J/m², as the mean of its two sides.", "The remaining notes are on the crystal's structure and ground state.", "Its opposed Ni moments are equal, as in an antiferromagnet, and it counts as ferrimagnetic only because the cell that was calculated lacks the symmetry that relates their sites in the structure that is given.", "In its magnetic order, a distortion shifts atoms by up to 0.03 Å, which is averaged out in the structure that is given."]}, "run_times": {"this_property": ["The learned potential PET-OMat, first guess at the structure, which DFT may not use (57 atoms): 17 s on 4 vCPUs (AMD EPYC).", "The learned potential PET-OMat, screening and relaxations of candidate slabs, 5 runs: from 14 s (at most 96 atoms) to 8.4 min (at most 200 atoms, 9 faces) on 16 vCPUs, summing to 15 min.", "r²SCAN relaxation in a fixed cell, 4 runs (spin-polarised, cell with vacuum): from 10 min (57 atoms, 25 k-points, 12 steps) to 23 min (114 atoms, 15 k-points, 7 steps) on 16 vCPUs (Intel Xeon), summing to 67 min.", "r²SCAN relaxation in a fixed cell, 2 runs (114 atoms, 15 k-points, spin-polarised, cell with vacuum): 7.1 min (7 steps) and 18 min (9 steps) on 32 vCPUs.", "r²SCAN single point, 6 runs (spin-polarised): from 5.4 min (57 atoms, 336 k-points) to 17 min (114 atoms, 28 k-points, cell with vacuum) on 32 vCPUs, summing to 66 min.", "r²SCAN single point (57 atoms, 252 k-points, spin-polarised): 20 s on one H100 GPU.", "r²SCAN single point, 2 runs (57 atoms, 49 k-points, spin-polarised, cell with vacuum): 8.8 to 9.0 min each on 16 vCPUs (Intel Xeon).", "r²SCAN single point with band energies (57 atoms, 49 k-points, bands at 20 k-points, spin-polarised, cell with vacuum): 9.4 min on 16 vCPUs (Intel Xeon).", "r²SCAN single point with band energies (114 atoms, 28 k-points, bands at 17 k-points, spin-polarised, cell with vacuum): 21 min on 32 vCPUs (Intel Xeon).", "Together these used 89 vCPU-hours and 20 s of an H100.", "These runs were for 6 cuts of its faces together."]}}